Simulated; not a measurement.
{"formula": "Ba4MgSi2N6", "space_group": "Fddd", "property": "point defect", "of": {"defect": "Si vacancy"}, "method": {"name": "r²SCAN supercell at one k-point, searched from several starting structures in PBEsol, corrected for its size, and set against HSE06's band edges", "program": "VASP 6.6.1, with our DFT code for the band edges and the permittivity, and pydefect 0.10.1 for the correction", "known_error": "This sort of defect wasn't checked systematically, but donors' levels deeper than 0.1 eV were 0.4 eV from measured ones on average, and anion vacancies' 0.6 eV; formation energies were 0.5 eV off for Schottky and Frenkel pairs, nearly all in halides, and a like calculation of neutral oxygen vacancies was 0.8 eV off."}, "notes": ["Charges from +2 to −4 were calculated, in a supercell of 78 atoms whose images lie 11.4 Å apart. There, at one mean-value k-point, away from Γ, VASP relaxed 51 defect structures with PBEsol, and then, with r²SCAN, the best at each charge that the defect held. A relaxation stops, often at its first step in the second functional, once it is predicted to gain under 4 meV more in the first or 8 meV in the second, and that gain is counted. One that runs out of steps may have up to 50 meV left. The size correction (after Kumagai and Oba) uses a static permittivity of 19 to 26 by axis.", "At a charge of −2 or above, the vacancy's holes can bond the anions around it in many ways. So further starting structures brought those anions together, or moved one towards the empty site. The most promising new structures, if any, were also relaxed in r²SCAN, and count where it finds them clearly lower. A still lower one isn't ruled out.", "N₂ is taken as no richer than at 1000 K and 1 bar, and all else is at 0 K.", "The remaining notes are on the crystal's structure and ground state.", "The gap in r²SCAN is typically 20 to 30% too narrow, by our tests."], "caution": "Some of these results are doubtful; see the notes after them.", "values": {"host_band_gap_eV": 2.56, "stable_charges": null, "transition_levels": [{"charges": "+2/+1", "above_valence_band_eV": 1.71, "below_conduction_band_eV": 0.85}, {"charges": "+1/-1", "above_valence_band_eV": 1.82, "below_conduction_band_eV": 0.74}, {"charges": "-1/-2", "above_valence_band_eV": null, "below_conduction_band_eV": null}, {"charges": "-2/-3", "above_valence_band_eV": null, "below_conduction_band_eV": null}, {"charges": "-3/-4", "above_valence_band_eV": null, "below_conduction_band_eV": null}], "formation_energy_with_fermi_level_at_valence_band_top_eV": {"+2": 0.91, "+1": 2.62, "0": 4.44, "-1": 6.25, "-2": null, "-3": 10.08, "-4": null}, "formation_energy_with_fermi_level_in_mid_gap_eV": 3.47, "growth_for_these_energies": {"favours_the_defect": "most", "chemical_potentials_from_elements_at_0_K_eV": {"Si": -3.19}, "in_equilibrium_with": ["N₂ gas at 1000 K and 1 bar", "solid Ba₁₂N₇ from our own calculations", "solid Mg₃N₂ from the Materials Project"]}, "opposite_growth": {"chemical_potentials_from_elements_at_0_K_eV": {"Si": -1.87}, "in_equilibrium_with": ["solid BaSiN₂ from the Materials Project", "solid Ba₃N from the Materials Project", "solid BaMg₃SiN₄ (structure by analogy)"], "adds_to_formation_energy_eV": 1.32}, "unpaired_electrons": {"+2": 0, "+1": 1, "-1": 1, "-2": 0, "-3": null, "-4": null}, "capture_of_a_carrier": {"charge_before": 1, "captures": "hole", "zero_phonon_line_eV": 1.71, "relaxation_energy_eV": 0.95, "mean_phonon_energy_meV": null, "huang_rhys_factor": null, "classical_barrier_to_nonradiative_capture_eV": null, "emission_peak_if_radiative_eV": 0.76, "emission_width_at_300_K_eV": 0.62}}, "structure": {"origin_choice": 2, "cell": {"a": 7.89, "b": 11.363, "c": 20.414}, "sites": [["Ba", "16g", 0.125, 0.125, 0.2938], ["Ba", "16g", 0.125, 0.125, 0.4749], ["Mg", "8a", 0.125, 0.125, 0.125], ["Si", "16e", 0.4671, 0.125, 0.125], ["N", "16f", 0.125, 0.5099, 0.125], ["N", "32h", 0.0855, 0.3705, 0.4431]], "relaxed_in": "r²SCAN", "starting_structure": "a calculated one from the Materials Project"}, "ground_state": {"method": "r²SCAN", "program": "our DFT code", "energy_above_hull_meV_per_atom": 0, "magnetic_order": "none"}, "notes_on_the_results": {"notes": ["Aligned by the mean electrostatic potential, HSE06's valence-band top lies 0.51 eV below r²SCAN's, and its conduction-band bottom 0.16 eV above r²SCAN's, whose gap is 1.89 eV with the supercell's settings. Unless it is said below, a deep level stays put while those edges move, so its depth changes by that edge's shift.", "The level (+1/−1) takes more than one electron at once, but there the charge 0 lies 0.00 eV higher, so near that a negative U isn't shown.", "At a charge of −4, its 4 nearest N (at first 1.74 to 1.81 Å away) move about 0.45 Å outwards. At a charge of −3, with one unpaired electron and 81% of the atoms' spin on two N, its 4 nearest N (at first 1.74 to 1.81 Å away) move about 0.35 Å outwards. At a charge of −1, with one unpaired electron and 74% of the atoms' spin on two N, one N atom nearby moves 1.1 Å, and then has 1 N at 1.35 Å, while one other N atom moves 0.8 Å. At a charge of +1, with one unpaired electron and 63% of the atoms' spin on two N, one N atom nearby moves 1.5 Å towards the site, and then has 2 N at 1.40 Å. At a charge of +2, one N atom nearby moves 2.0 Å, into the empty site, and then has 2 N at 1.32 Å.", "At a charge of +1 the defect can capture a hole from the valence-band top, which frees 1.71 eV. The atoms then rearrange, by 15.0 amu^½ Å in mass-weighted distance, and give 0.95 eV to phonons, so the emission peaks at 0.76 eV. Of that relaxation, 0.18 eV is the correction for the cell's size, mostly for the ions' polarisation beyond it. The motion and its forces are only those within the cell. An atom moves by 1.5 Å or more, so that distance is too long if a like site lies nearer. By the forces that set off that motion, the phonons' mean energy is 60 meV, and so the Huang–Rhys factor is 16. That makes the band 0.56 eV wide at half its height in the cold, and 0.62 eV at 300 K. The two states' parabolas cross 0.15 eV up, which is the classical barrier to capture without light. Any error in HSE06's gap passes into these energies. One pair of parabolas doesn't describe so long a move, so the phonons' energy, the Huang–Rhys factor and the barrier can't be trusted. In our tests in GaN, this method's emission peaks were 0.15 to 0.9 eV too low.", "The closed shell at a charge of −2 came out unstable beside a stable open one, from whose structure it wasn't started. So a lower form or spin of it may have been missed, and its energy and levels aren't settled.", "These numbers aren't settled, and are only for information. With the Fermi level at the valence-band top, the formation energy came out at 8.36 eV at a charge of −2. Counted from the valence-band top, the runs put the level (−1/−3) at 1.91 eV.", "The size correction reaches 2.1 eV, so the energy at a charge of −4 is less sure. Its structure at a charge of −2 isn't described here, and may differ by bonds that are broken or made. Only the nearest neighbours are listed, so longer bonds may be left out. HSE06 often makes so wide a gap too narrow, by a few tenths of an eV or, in the widest, by over 2 eV, so levels may lie further from one edge or both than is given, and one just inside the true gap may be missed. The edges' error also passes into the formation energies of charged states, and of those with a shallow or localised carrier.", "The charge +1 is stable by only 0.07 eV, which is within this method's error, so it may not be stable at all.", "Separate calculations, on this crystal or similar ones, suggest that, at a charge of −3 or −4, the vacancy may have a lower structure than this search found, in which an atom of another element has left its own site for the empty one. So the values that this is estimated to change most aren't given, and others may be off by some tenths of an eV. The other values and notes are for the structures that were found, which may persist behind a barrier that wasn't calculated."]}, "run_times": {"this_property": ["Our DFT code, r²SCAN single point (26 atoms, 24 k-points): 19 s on 4 vCPUs (AMD EPYC).", "Our DFT code, HSE06 single point with band energies (26 atoms, 24 k-points, bands at 3 k-points): 3.1 min on 16 vCPUs (AMD EPYC).", "Our DFT code, r²SCAN single point with band energies (26 atoms, 63 k-points, bands at 4 k-points): 8 s on 16 vCPUs (AMD EPYC).", "Our DFT code, r²SCAN DFPT Γ-point phonons, permittivity and Born charges with their ground state (26 atoms, 45 k-points, further k-points of its own for the field's response): 74 s on 16 vCPUs (AMD EPYC).", "pydefect, finite-size charge corrections, 58 runs: 2 to 9 s each on 4 vCPUs, summing to 2.9 min.", "Its runs, timed or not, include those on the perfect crystal, and any on an element, but not those behind its hull of competing phases."]}}